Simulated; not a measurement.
{"formula": "Ni3Rh2B2", "space_group": "C2/m", "property": "optical response and colour of a metal", "method": {"name": "r²SCAN", "program": "dft", "known_error": "In our tests on 21 metals, its reflectance near 633 nm missed the measured one by 4 percentage points in the median, but by 19 to 28 in copper, TiN and AuAl₂, and in an earlier test by 38 in VN."}, "notes": ["The spectrum is that of independent particles, without local fields or spin–orbit coupling. The free electrons' damping isn't calculated, but taken as 0.1 eV. The transitions between bands are smeared by 0.1 eV, and their lifetimes, which would smooth peaks and dips, are left out.", "A reflectance is a flat surface's at normal incidence, and the colour is that of its mirror reflection in daylight. They and ε are means over polarisations. The film is free-standing and has that mean ε, and the sunlight is AM1.5G. The sphere is far smaller than the wavelength, and a value for a range is a mean over photon energy.", "The lowest plasmon is taken as the first energy at which ε₁ rises through zero with an ε₂ under 2, or under 5 if that zero is sharp. The strongest peak of energy loss can lie far higher. Over 8 eV ε₁ often grazes zero, so the plasmon can be many eV wide, and another zero could have counted. Its energy hasn't been tested against measurement."], "structure": {"cell": {"a": 8.263, "b": 2.83, "c": 6.524, "beta": 113.13}, "sites": [["Ni", "2a", 0, 0, 0], ["Ni", "4i", 0.1186, 0, 0.4287], ["Rh", "4i", 0.3364, 0, 0.2004], ["B", "4i", 0.344, 0, 0.7628]], "relaxed_in": "r²SCAN", "starting_structure": "a calculated one from the Alexandria database"}, "values": {"unscreened_plasma_energy_of_free_electrons_eV": 4.03, "least_unscreened_plasma_energy_over_polarisations_eV": 3.72, "polarisation_of_plasmon_and_onset": "in the direction in which the crystal conducts best", "lowest_plasmon_eV": 23.38, "interband_onset_eV": null, "reflectance_percent": {"450 nm": 51, "550 nm": 58, "633 nm": 62, "650 nm": 62}, "permittivity_at_633_nm": {"ε1": -7.7, "ε2": 21}, "interband_ε2": {"0.5 eV": 96, "0.75 eV": 75, "1 eV": 52, "1.25 eV": 37, "1.5 eV": 28, "2 eV": 20, "3 eV": 11, "5 eV": 8.0}, "plasmonic_quality_−ε1/ε2_at_633_nm": 0.37, "colour_CIELAB": {"L*": 81, "a*": 2, "b*": 7, "C*": 7}, "sunlight_absorbed_by_an_opaque_piece_percent": 35, "daylight_through_a_10_nm_film_percent": 25, "width_of_hyperbolic_range_eV": 0.0, "absorption_of_a_small_sphere_in_water_um2_per_um3": {"400 to 700 nm": 18, "700 to 1350 nm": 4.1}, "mean_interband_ε2_from_800_to_2500_nm": 55}, "ground_state": {"method": "r²SCAN", "program": "dft", "energy_above_hull_meV_per_atom": 36, "magnetic_order": "none"}, "notes_on_the_results": {"notes": ["The free electrons' plasma energy is 4.03 eV (4.3 at 12° from a, 4.1 along b and 3.7 at 11° from c). The plasmon is given for light polarised in the direction in which the crystal conducts best. That polarisation's ε₁ first rises through zero at 2.61 eV, but with an ε₂ of 12 that is too damped to count as a plasmon. The lowest zero that is sharp, or has little loss, is the plasmon at 23.38 eV.", "For light polarised in the direction in which the crystal conducts best, the ε₂ of the transitions between bands is already over 1 at 0.3 eV, the lowest energy that is looked at, so no onset is given. A clear window, in which it stays under 1 just above the plasmon, is looked for only where the plasmon lies under 5 eV.", "At 633 nm, depending on the polarisation, the reflectance runs from 58 to 66%, a contrast of 8 points.", "The absorption of a small sphere of it in water has no strong, clear peak between 0.5 and 5 eV, but rises to 60 μm² per μm³ by 5 eV. The sphere's plasmon needs ε₁ near −3.5 and a small ε₂.", "From 2.46 eV to 5.57 eV, ε₁ is negative for one polarisation and positive for another, and that is the widest of several such stretches. But to count as hyperbolic it has to be larger in size than ε₂ in both, and no such range is 0.05 eV wide. Within that stretch it comes nearest at 4.20 eV, where ε is −3.1 + 8.7i along b and 1.6 + 11i at 10° from a."]}, "run_times": {"this_property": ["r²SCAN single point with independent-particle optics (7 atoms, 972 k-points, 50 empty bands): 30 min on 4 vCPUs (AMD EPYC)."]}}